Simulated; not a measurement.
{"formula": "YTe", "space_group": "Fm-3m", "property": "surface energy and work function", "of": {"face": "(1 0 0)", "termination": "YTe, with YTe at 3.07 Å beneath it as cut"}, "method": {"name": "r²SCAN+rVV10 on a slab", "program": "dft", "known_error": "In our r²SCAN tests, work functions were 0.2 eV too low on average and up to 0.7 (37 faces of 16 crystals), and five elements' mean surface energies within 21% of measurement; compounds' are untested."}, "notes": ["The surface stress is rough: in our test on one face of a metal, it went from 0.8 to 1.9 N/m with the mesh and the thickness.", "The cut breaks 10.6 Y–Te (3.07 Å) bonds per nm², for the two new faces together.", "The slab is bare and stoichiometric. A learned potential (PET-OMat) chose its cut and starting positions, from which r²SCAN+rVV10 relaxed it, with its middle held. A reconstruction may have been missed, and no other thickness was tried.", "The values leave out spin–orbit coupling.", "The remaining notes are on the crystal's structure and ground state.", "A real form can lie above another if it is made at high pressure or temperature. DFT can also misrank two forms, as r²SCAN puts rutile above anatase, and hcp Co above bcc."], "caution": "Some of these results are doubtful; see the notes after them.", "structure": {"cell": {"a": 6.138}, "sites": [["Y", "4a", 0, 0, 0], ["Te", "4b", 0.5, 0.5, 0.5]], "relaxed_in": "r²SCAN+rVV10", "starting_structure": "a measured one from the Crystallography Open Database", "slab": {"atoms": 10, "thickness_A": 15.3, "surface_cell": {"a": 4.34, "b": 4.34, "gamma": 90.0}}}, "values": {"surface_energy_J_per_m2": 0.46, "work_function_eV": 3.27, "tensile_surface_stress_averaged_over_directions_N_per_m": 3.0, "outer_atoms_move_out_from_slab_middle_A": {"Y": -0.19, "Te": 0.51}}, "ground_state": {"method": "r²SCAN+rVV10", "program": "dft", "energy_above_hull_meV_per_atom": 35, "magnetic_order": "none"}, "notes_on_the_results": {"notes": ["Relaxed in a learned potential, the crystal itself gains a little by distorting, which may have lowered this surface energy by up to 0.02 J/m².", "The remaining notes are on the crystal's structure and ground state.", "The crystal lies 35 meV per atom above another structure of this formula, one built by analogy with a form of ScTe, in space group P6_3/mmc."]}, "run_times": {"this_property": ["The learned potential PET-OMat, first guess at the structure, which DFT may not use (2 atoms): 10 s on 4 vCPUs (AMD EPYC).", "The learned potential PET-OMat, screening and relaxations of candidate slabs, 3 runs (at most 112 atoms): from 19 s (1 face) to 44 s (8 faces) on 16 vCPUs (AMD EPYC), summing to 94 s.", "r²SCAN+rVV10 relaxation in a fixed cell, 6 runs (cell with vacuum): from 11 s (10 atoms, 81 k-points, 4 steps) to 38 s (28 atoms, 30 k-points, 4 steps) on 16 vCPUs (AMD EPYC), summing to 2.2 min.", "r²SCAN+rVV10 single point, 7 runs: from 24 s (10 atoms, 169 k-points, cell with vacuum) to 64 s (4 atoms, 1,976 k-points) on 4 vCPUs (AMD EPYC), summing to 4.3 min.", "r²SCAN+rVV10 single point, 4 runs (cell with vacuum): from 19 s (14 atoms, 117 k-points) to 33 s (28 atoms, 63 k-points) on 16 vCPUs (AMD EPYC), summing to 1.7 min.", "Together these used 1.8 vCPU-hours.", "These runs were for 6 cuts of its faces together."]}}